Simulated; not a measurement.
{"subject": "Segregation of Cl in place of Al to the metastable form of the coincidence interface of NiAl(110) with N-terminated wurtzite AlN(000-1)", "series": ["Guests in place of Al at the metastable form of the coincidence interface of NiAl(110) with N-terminated wurtzite AlN(000-1), in which the guest changes", "Cl in place of Al at the interfaces of NiAl (CsCl type), in which the other material or the faces that meet changes"], "method": "Plane-wave PAW r²SCAN, at a cutoff of 510 eV, with no spin–orbit coupling, zero-point energy or entropy. The periodic cell has 196 sites and one guest for every 0.93 nm² of the interface, 8.1 Å from its images. Its size is fixed, and its second interface, whose atoms are held, is 14.2 Å away across the NiAl. The learned potential PET-MAD proposed forms at the interface from 69 starts. r²SCAN relaxed 11 of those forms, mostly the likeliest to be lowest. The perfect crystal, in a cell of 128 sites, was searched likewise. Throughout, the perfect crystal included, the guest replaces one Al atom. It may prefer another sort of site, which isn't compared here. A guest beside a vacancy wasn't tried, and a large one may lie lower there. Nor was it tried on the sites of the AlN or inside that, where it may lie lower. Relaxations ran to 0.015 eV/Å, looser than the program's default, on 4 k-points with a Gaussian smearing of 0.25 eV. Each energy is a single point on 26 k-points, at a smearing of 0.15 eV, with a search for lower electronic states, extrapolated to no smearing. In those the program solves a few k-points and interpolates to the rest, which isn't its default, and the search's trials take a coarser mesh. The other cells' meshes are about as dense. The other methods are such single points on r²SCAN's lowest structures, scaled to their own volume of NiAl: PBEsol (480 eV, lengths × 0.9993) and RPBE (480 eV, lengths × 1.0186). Neighbours are an element's atoms up to 1.25 times as far as its nearest. A segregation energy is a form's energy less that of the guest's lowest form in the perfect crystal, so a negative one means that the interface binds it. Whether the guest would dissolve or precipitate isn't tested.", "known_errors": "In our tests on 6 cases at interfaces, twice the area moved the lowest segregation energy by 0.04 eV on average (8% of the mean size, and at most 0.11 eV), and the change in the work of separation by 0.07 eV on average (8% of the mean size, and at most 0.18 eV). Harder searches on other potentials found a form over 0.05 eV lower, in the bulk or at the interface, in none of 20 random cases, and on the faces in 4 of 20. None of those tests had a compound wire or SiO2. ", "lab_check": "Too few measurements could be compared to pass or fail our segregation energies at interfaces. Against the only one, a loosely measured enthalpy at Al's interface with Al₂O₃, r²SCAN bound the guest too weakly, by 57% of the measured size.", "clean_interface": {"method": "r²SCAN", "surface_cells_of_wire_and_partner": [8, 11], "angle_between_their_shortest_lattice_vectors_deg": 12.4, "wire_strain_percent": 0, "partner_principal_strains_percent": [3.7, -2.7], "wire_thickness_A": 14.2, "partner_thickness_A": 10.2, "wire_atoms_in_a_full_layer": 16, "wire_atoms_added_at_the_interface": -4, "wires_outer_layers": [{"atoms": 12, "spacing_from_the_partners_first_layer_A": 1.83}], "pairs_across_the_interface": {"Al-Al": {"shortest_A": 2.63, "within_2.9_A": {"pairs_per_nm2": 5.4, "mean_A": 2.78}}, "Al-N": {"shortest_A": 1.88, "within_2.3_A": {"pairs_per_nm2": 7.5, "mean_A": 1.98}}, "Ni-Al": {"shortest_A": 2.69, "within_2.94_A": {"pairs_per_nm2": 6.5, "mean_A": 2.8}}, "Ni-N": {"shortest_A": 1.95, "within_2.34_A": {"pairs_per_nm2": 6.5, "mean_A": 2.01}}}, "work_of_separation_J_m2": 3.93, "parted_face": "The faces keep the interface's own arrangement or number of atoms, so they aren't both perfect.", "work_of_adhesion_against_a_perfect_face_J_m2": 3.37, "work_of_parting_one_layer_within_the_wire_J_m2": 3.3, "found_by": "learned potentials' searches over translations and the number of the wire's formula units, with the lowest forms relaxed in r²SCAN. The orientation and termination were chosen, and the interface was kept sharp.", "antisites": "The clean interface already has Ni near a site of the crystal's Al (0.9 Å from the plane). Sites here are named by their atoms in the clean cell. So a guest or vacancy in such an atom's place is really on the other sublattice, and its binding includes that antisite's removal, while the other element in its place restores the crystal's order."}, "doubts": ["Some of these results are doubtful; see the notes after them."], "in_the_perfect_crystal": [{"form": "in place of Al", "r²SCAN": {"site_without_the_guest": {"neighbours": "8 Ni at a mean 2.48 Å and 6 Al at a mean 2.86 Å", "Voronoi_volume_A3": 11.7}, "guest_off_that_site_A": 0.5, "guest_to_neighbours_A": {"Ni": [2.34, 2.34, 2.34, 2.34, 2.87, 2.88, 2.88, 2.88], "Al": [2.5, 2.96, 2.96, 2.96, 2.96]}, "guest_Voronoi_volume_A3": 12.7, "largest_move_of_the_host_A": 0.13, "guest_Bader_charge_e": -0.74}}], "at_the_interface": [{"form": "in place of Al, 1.6 Å from the plane", "such_places_per_nm2": 1.08, "r²SCAN": {"site_without_the_guest": {"neighbours": "7 Ni at a mean 2.46 Å and 4 Al at a mean 2.89 Å", "Voronoi_volume_A3": 14.1}, "guest_off_that_site_A": 1.46, "guest_to_neighbours_A": {"Ni": [2.26, 2.28, 2.31], "Al": [2.75, 2.8, 3.18, 3.26, 3.44], "N": [3.01, 3.12, 3.13]}, "guest_Voronoi_volume_A3": 17.0, "largest_move_of_the_host_A": 0.18, "guest_Bader_charge_e": -0.67, "segregation_energy_eV": -2.84}}, {"form": "off its site, 1.6 Å from the plane, with one Al site left empty 1.8 Å away", "such_places_per_nm2": 1.08, "r²SCAN": {"site_without_the_guest": {"neighbours": "7 Ni at a mean 2.44 Å and 4 Al at a mean 2.86 Å", "Voronoi_volume_A3": 13.4}, "guest_off_that_site_A": 1.81, "guest_to_neighbours_A": {"Ni": [2.22, 2.25, 2.28], "Al": [2.68, 2.79, 2.9, 3.18, 3.21, 3.33], "N": [2.94, 3.08, 3.19]}, "guest_Voronoi_volume_A3": 16.6, "largest_move_of_the_host_A": 0.38, "guest_Bader_charge_e": -0.71, "segregation_energy_eV": -2.58}}, {"form": "in place of Al, 1.0 Å from the plane (the roomiest site)", "such_places_per_nm2": 1.08, "r²SCAN": {"site_without_the_guest": {"neighbours": "1 N at a mean 1.91 Å and 4 Ni at a mean 2.55 Å", "Voronoi_volume_A3": 16.0}, "guest_off_that_site_A": 0.48, "guest_to_neighbours_A": {"Ni": [2.22, 2.4, 2.42], "Al": [2.46, 2.92, 2.96], "N": [2.76, 3.05, 3.33]}, "guest_Voronoi_volume_A3": 17.7, "largest_move_of_the_host_A": 0.49, "guest_Bader_charge_e": -0.68, "segregation_energy_eV": -2.44}}, {"form": "in place of Al, 1.4 Å from the plane", "such_places_per_nm2": 1.08, "r²SCAN": {"site_without_the_guest": {"neighbours": "2 N at a mean 2.17 Å, 6 Ni at a mean 2.53 Å and 5 Al at a mean 2.94 Å", "Voronoi_volume_A3": 11.9}, "guest_off_that_site_A": 0.73, "guest_to_neighbours_A": {"Ni": [2.21, 2.24, 2.35, 2.38], "Al": [2.54, 2.61, 3.1], "N": [2.88, 2.9, 3.52]}, "guest_Voronoi_volume_A3": 13.2, "largest_move_of_the_host_A": 0.32, "guest_Bader_charge_e": -0.76, "segregation_energy_eV": -2.35}}, {"form": "off its site, 1.4 Å from the plane, with one Al site left empty 2.1 Å away", "such_places_per_nm2": 1.08, "r²SCAN": {"site_without_the_guest": {"neighbours": "1 N at a mean 1.90 Å and 4 Ni at a mean 2.54 Å", "Voronoi_volume_A3": 14.9}, "guest_off_that_site_A": 2.11, "guest_to_neighbours_A": {"Ni": [2.23, 2.36], "Al": [2.34, 2.85], "N": [2.86, 2.94, 3.31]}, "guest_Voronoi_volume_A3": 17.5, "largest_move_of_the_host_A": 0.36, "guest_Bader_charge_e": -0.74, "segregation_energy_eV": -2.18}}, {"form": "in place of Al, 1.7 Å from the plane", "such_places_per_nm2": 1.08, "r²SCAN": {"site_without_the_guest": {"neighbours": "7 Ni at a mean 2.47 Å and 6 Al at a mean 2.85 Å", "Voronoi_volume_A3": 12.6}, "guest_off_that_site_A": 1.24, "guest_to_neighbours_A": {"Ni": [2.24, 2.34, 2.52], "Al": [2.35, 2.51], "N": [2.99, 3.28, 3.46]}, "guest_Voronoi_volume_A3": 15.7, "largest_move_of_the_host_A": 0.57, "guest_Bader_charge_e": -0.85, "segregation_energy_eV": -2.06}}, {"form": "off its site, 1.5 Å from the plane, with one Al site (the tightest) left empty 1.7 Å away", "such_places_per_nm2": 1.08, "r²SCAN": {"site_without_the_guest": {"neighbours": "8 Ni at a mean 2.47 Å and 6 Al at a mean 2.88 Å", "Voronoi_volume_A3": 11.7}, "guest_off_that_site_A": 1.69, "guest_to_neighbours_A": {"Ni": [2.22, 2.27, 2.27], "Al": [2.45, 2.71], "N": [2.98, 3.07, 3.15]}, "guest_Voronoi_volume_A3": 15.6, "largest_move_of_the_host_A": 1.24, "guest_Bader_charge_e": -0.74, "segregation_energy_eV": -1.99}}], "lowest_form": {"segregation_energy_eV": {"r²SCAN": -2.84, "PBEsol": -2.34, "RPBE": -2.33}, "agreement": "The methods agree on the sign. In r²SCAN, PBEsol and RPBE the interface binds the guest. They span 0.51 eV, or 18% of the largest."}, "cohesion": {"method": "The cell is parted between its two materials by 13 Å of vacuum, with a dipole correction, and relaxed. The change in the work of separation is the guest's energy on the faces less that in its lowest form at the interface (Rice and Wang's measure), so a positive one strengthens it and a negative one embrittles it. This is ideal brittle parting, with no plasticity, and it matters only as far as the guest gathers there. r²SCAN relaxed 4 of the potential's forms on the faces. The two materials stay joined at the cell's second interface.", "lab_check": "This sort missed its lab check, of the sign of a guest's effect on adhesion. With the guest in the lowest form that counted on either face, r²SCAN (in some cases r²SCAN+rVV10) had the right sign in 12 of 13 cases where it lowers a measured adhesion, and in 6 of 11 where it raises one (3 of 11 before we found values on oxides' faces unsound, and stopped counting them). With the guest kept on the wire's face those were 9 of 13 and 9 of 11. Most of the measurements are loose, and a bare face can be far more reactive than a real one.", "doubts": ["Some of these results are doubtful; see the notes after them."], "with_the_guest_on_the_face_of_the_wire": {"form": "1.5 Å beyond the outermost plane of the face of NiAl, with one Al site left empty 3.1 Å away", "r²SCAN": {"site_without_the_guest": {"neighbours": "4 Ni at a mean 2.47 Å and 3 Al at a mean 2.76 Å"}, "guest_off_that_site_A": 3.15, "guest_to_neighbours_A": {"Al": [2.23], "Ni": [2.36]}, "largest_move_of_the_host_A": 0.15, "guest_Bader_charge_e": -0.78, "change_in_work_function_eV": 0.11, "segregation_energy_eV": -5.7}, "change_in_work_of_separation_eV_per_guest": {"r²SCAN": -2.86, "PBEsol": -2.7, "RPBE": -3.04}, "at_this_coverage": {"r²SCAN": {"J_m2": -0.49, "percent_of_the_clean_work": -12.6}}, "agreement": "The methods agree on the sign. In r²SCAN, PBEsol and RPBE it lowers the work of this parting, which may not be the easiest. They span 0.34 eV, or 11% of the largest."}, "with_the_guest_on_the_face_of_the_other_material": "No form there counted, so there's no value, though that parting may be the easier one.", "notes_on_the_results": {"doubts": ["In r²SCAN, PBEsol and RPBE, on the faces, the cell without the guest is magnetic, and the guest can change its moments.", "The clean NiAl parts more easily within itself, so this isn't where the joint would break, and its own atoms may also gain by staying on the other face.", "So its faces are metastable, and the value of a guest that disturbs them is unsure by up to about 0.6 eV."]}}, "structure": {"about": "The lowest form at the interface, relaxed in r²SCAN, in Å, from the guest outwards. The interface is normal to z.", "cell": [[0.0, 8.099, 0.0], [-11.454, 0.0, 0.0], [0.189, -0.338, 24.454]], "atoms": "Cl 0.00 0.00 0.00; Ni -1.33 1.09 -1.47; Ni 1.36 1.14 -1.43; Ni -0.10 -2.23 0.59; Al -2.40 1.14 0.70; Al 2.42 1.21 0.70; N -0.32 -1.61 2.52; N 1.83 0.66 2.44; N -1.51 1.34 2.40; Al -2.72 -0.98 -1.33; Al 2.85 -0.90 -1.29; Al -0.01 3.18 -1.31; Ni 1.38 -2.89 -1.31; Al 0.32 1.78 2.96; Al 1.41 -1.11 3.02; Al -1.71 -0.45 3.05; Ni -1.37 -2.98 -1.41; Al 0.04 1.08 -3.44; Ni 1.47 -0.93 -3.30; Ni -1.39 -0.92 -3.35; Al 2.78 -2.69 0.73; Ni 1.11 3.74 0.68; Al -2.43 -3.14 0.72; Ni -3.95 -0.89 0.65; Al -2.75 3.07 -1.29; Al 2.74 3.19 -1.23; Ni -4.12 1.03 -1.15; N -3.48 -0.86 2.58; N 0.72 3.53 2.56; Al 0.04 -2.92 -3.34; N 2.79 -2.33 2.59; Ni 4.19 1.14 -1.15; Al -2.85 1.10 -3.32; Ni 4.41 -0.82 0.58; Al 2.91 1.10 -3.29; Al -0.64 -3.35 3.06; Ni -1.39 3.12 -3.34; Ni 1.46 3.12 -3.32; Al 3.53 1.09 3.18; Al -2.80 2.58 3.07; N -2.45 -3.74 2.53; Ni 4.09 3.07 0.68; Ni -4.19 2.97 0.63; Ni -4.11 -3.03 -1.08; N 0.35 1.76 4.91; Al 2.90 -2.93 -3.25; Al -2.85 -2.96 -3.30; N -1.72 -0.43 4.97; N 1.41 -1.14 4.96; Ni 4.30 -2.92 -1.13; Al 0.06 -0.92 -5.35; N 3.85 2.83 2.64; Ni -4.27 -0.91 -3.30; N 4.92 -0.05 2.49; Ni 4.37 -0.92 -3.24; Al -3.81 -2.58 3.17; N -4.57 2.08 2.49; Al 2.45 3.98 3.14; Ni -1.43 1.11 -5.36; Ni 1.52 1.11 -5.35; Al -4.79 0.30 3.18; Al -0.34 -1.61 5.54; Al -5.59 -0.93 -1.23; Al 4.53 -1.82 3.12; Al 1.73 0.60 5.56; Al -1.38 1.33 5.54; Al 5.72 1.15 0.88; N -0.67 -3.38 4.98; Al -2.84 -0.91 -5.32; Al 2.92 -0.92 -5.30; Al 0.03 3.14 -5.34; Ni -4.28 3.11 -3.22; Ni 4.32 3.13 -3.20; N 3.50 1.05 5.04; N -2.77 2.53 4.97; Ni -1.41 -2.93 -5.32; Ni 1.50 -2.95 -5.31; Al -5.63 -2.96 0.78; Al 0.69 3.52 5.55; Al -5.73 3.10 -1.18; Al -5.70 1.11 -3.20; Al 2.77 -2.34 5.56; Al -3.44 -0.87 5.61; Al -2.85 3.14 -5.32; Al 2.93 3.14 -5.29; N -3.79 -2.62 5.06; N -5.55 -3.03 2.66; Ni -4.30 1.11 -5.32; N 2.45 -4.11 5.03; Ni 4.36 1.11 -5.31; N -4.84 0.32 5.05; N 4.53 -1.86 5.03; Al -5.68 -2.95 -3.20; Al -2.40 -3.82 5.59; Al 5.56 3.30 3.15; Al 3.82 2.82 5.61; Ni -4.29 -2.93 -5.30; Al 0.05 1.12 -7.34; Ni 4.35 -2.95 -5.28; Al 4.87 -0.12 5.63; Al -4.50 2.08 5.61; Ni -1.38 -0.91 -7.34; Ni 1.49 -0.90 -7.37; N -0.36 -1.59 7.45; N 1.73 0.63 7.46; N -1.39 1.35 7.45; Al -5.71 -0.92 -5.30; Al 0.05 -2.93 -7.32; Al -2.84 1.12 -7.34; Al 2.91 1.12 -7.34; Ni 1.49 3.15 -7.33; Ni -1.40 3.14 -7.36; N 5.58 3.27 5.05; Al 1.38 -1.14 8.02; Al 0.35 1.80 8.04; Al -1.72 -0.40 8.08; N 0.69 3.55 7.46; N 2.77 -2.32 7.47; N -3.47 -0.84 7.51; Al -5.69 3.14 -5.27; Al -2.83 -2.94 -7.32; Al 2.91 -2.93 -7.31; Al -5.55 -3.07 5.60; Ni -4.27 -0.91 -7.34; Ni 4.32 -0.90 -7.37; N -2.41 -3.80 7.49; Al -0.66 -3.35 8.06; Al 3.47 1.08 8.08; Al -2.76 2.53 8.04; N 3.81 2.83 7.50; N 4.86 -0.10 7.52; N -4.51 2.09 7.49; Ni -4.27 3.14 -7.35; Ni 4.34 3.14 -7.31; Al -3.79 -2.61 8.06; Al -5.70 1.12 -7.33; Al 2.43 -4.08 8.07; Al 4.51 -1.87 8.04; Al 0.08 -0.90 -9.40; Al -4.84 0.34 8.11; Ni -1.38 1.09 -9.35; Ni 1.48 1.14 -9.36; Al -5.70 -2.93 -7.32; Al -2.81 -0.91 -9.36; N -5.55 -3.05 7.50; Ni -1.36 -2.93 -9.31; Ni 1.47 -2.94 -9.30; Al 0.03 3.14 -9.40; Al 2.89 -0.89 -9.45; N 1.38 -1.16 9.91; N 0.36 1.76 9.94; N -1.72 -0.42 9.99; Al 2.89 3.15 -9.36; Al -2.81 3.14 -9.40; Ni -4.27 1.12 -9.33; Al 5.56 3.28 8.07; Ni 4.32 1.15 -9.33; N -0.65 -3.38 9.98; N -2.77 2.49 9.92; N 3.48 1.05 9.99; Ni -4.25 -2.92 -9.33; Ni 4.31 -2.92 -9.33; Al 1.72 0.57 10.53; Al -1.38 1.36 10.56; Al -0.34 -1.61 10.63; N -3.78 -2.65 9.97; Al -5.71 -0.89 -9.39; N 2.44 -4.10 9.99; N 4.51 -1.90 9.93; Al 2.76 -2.31 10.53; N -4.85 0.32 10.02; Al 0.71 3.49 10.63; Al -3.45 -0.90 10.66; Al -5.69 3.15 -9.37; Al 0.04 1.12 -11.37; Al -2.40 -3.89 10.53; Ni -1.33 -0.92 -11.38; Al 4.85 -0.17 10.59; Al 3.81 2.81 10.65; Al 0.05 -2.92 -11.34; Al -4.51 2.10 10.61; Al -2.84 1.11 -11.35; Ni 1.50 -0.88 -11.63; Al 2.93 1.15 -11.40; N 5.55 3.26 9.96; Ni 1.43 3.16 -11.41; Al -2.81 -2.91 -11.29; Ni -1.40 3.11 -11.56; Al 2.89 -2.93 -11.32; Ni -4.22 -0.89 -11.34; Al -5.55 -3.08 10.46; Ni 4.34 -0.87 -11.52; Ni 4.28 3.17 -11.36; Ni -4.27 3.14 -11.43; Al -5.69 1.14 -11.36; Al -5.68 -2.92 -11.28"}, "notes_on_the_results": {"doubts": ["The clean interface is only metastable. "]}, "run_times": ["relaxations with the learned potential PET-MAD, which propose the guest's sites, 3 runs (128 to 196 atoms): 70 to 628 s each on 16 vCPUs (AMD EPYC, Intel Xeon).", "r²SCAN relaxation, 23 runs (128 to 196 atoms): 128 to 2,545 s each on 8 vCPUs (AMD EPYC, Intel Xeon).", "r²SCAN single point, with a search for lower electronic states, in the DFT code, 2 runs (128 to 196 atoms): 36 to 162 s each on one H200.", "r²SCAN single point, with a search for lower electronic states, in the DFT code, 2 runs (128 to 196 atoms): 444 to 1,295 s each on 16 vCPUs (AMD EPYC, Intel Xeon).", "PBEsol stresses of the perfect crystal, for its lattice, in the DFT code (2 atoms): 5 s on 16 vCPUs (AMD EPYC).", "PBEsol single point, with a search for lower electronic states, in the DFT code (128 atoms): 106 s on 16 vCPUs (AMD EPYC).", "PBEsol single point, with a search for lower electronic states, in the DFT code, 3 runs (128 to 196 atoms): 19 to 79 s each on one H200.", "RPBE stresses of the perfect crystal, for its lattice, in the DFT code (2 atoms): 7 s on 16 vCPUs (AMD EPYC).", "RPBE single point, with a search for lower electronic states, in the DFT code (128 atoms): 83 s on 16 vCPUs (AMD EPYC).", "RPBE single point, with a search for lower electronic states, in the DFT code, 4 runs (128 to 196 atoms): 23 to 127 s each on one H100.", "r²SCAN single point, with a search for lower electronic states, in the DFT code, 10 runs (196 atoms): 48 to 234 s each on one H100.", "PBEsol single point, with a search for lower electronic states, in the DFT code, 3 runs (196 atoms): 34 to 87 s each on one H100.", "RPBE single point, with a search for lower electronic states, in the DFT code, 2 runs (196 atoms): 23 to 96 s each on one H200.", "r²SCAN relaxation (196 atoms): 29 s on one H200.", "r²SCAN relaxation, 6 runs (196 atoms): 23 to 74 s each on one H100."]}